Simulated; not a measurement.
{"formula": "Cs2Ag2ThS4", "space_group": "C2/m", "property": "spin–orbit splittings at the band edges", "method": {"name": "r²SCAN with spin–orbit coupling", "program": "dft", "known_error": "In our tests on 11 semiconductors with no atom heavier than tellurium, r²SCAN's split-off energies were typically 5% under the measured ones (in Carrier and Wei, arXiv:cond-mat/0403409), while its gaps are usually too narrow, and its spin splittings have had only one test against measurement (Sakano et al., arXiv:1205.3005)."}, "notes": ["The bands, and so the gap, were made self-consistent with spin–orbit coupling, with no atom moved.", "The crystal has an inversion, which with time reversal keeps every level twofold, so no band's spins are split.", "Coordinates of k are in the reciprocal axes of the conventional cell.", "The remaining notes are on the crystal's structure and ground state.", "r²SCAN+rVV10 puts Cu's and Ag's filled d levels too high, so such a compound's gap is typically 0.6 to 1.1 eV too narrow, and can close."], "values": {"r²SCAN_gap_without_the_coupling_eV": 1.86, "r²SCAN_gap_with_the_coupling_eV": 1.85, "valence_top_at": "zone-boundary point k = (0, 0, 0.5)", "conduction_bottom_at": "Γ", "valence_spin_splitting_meV": 0, "valence_spin_splitting_coefficient_α_eV_Å": 0, "conduction_spin_splitting_meV": 0, "conduction_spin_splitting_coefficient_α_eV_Å": 0}, "structure": {"cell": {"a": 15.277, "b": 4.215, "c": 8.156, "beta": 108.83}, "sites": [["Cs", "4i", 0.1378, 0, 0.5664], ["Ag", "4i", 0.3189, 0, 0.017], ["Th", "2a", 0, 0, 0], ["S", "4i", 0.1904, 0, 0.175], ["S", "4i", 0.4858, 0, 0.2227]], "relaxed_in": "r²SCAN+rVV10", "starting_structure": "a calculated one from the Alexandria database"}, "ground_state": {"method": "r²SCAN+rVV10", "program": "dft", "energy_above_hull_meV_per_atom": 0, "magnetic_order": "none"}, "notes_on_the_results": {"notes": ["Without the coupling, neither edge is a threefold level that lies clear of the other bands, so no split-off energy is given."]}, "run_times": {"this_property": ["r²SCAN single point, 2 runs (9 atoms): 7 s (36 k-points) and 17 s (160 k-points) on 4 vCPUs (Intel Xeon).", "r²SCAN single point with band energies, 2 runs (9 atoms, 36 k-points): 11 s (bands at 10 k-points) and 20 s (bands at 85 k-points) on 4 vCPUs (Intel Xeon).", "r²SCAN+SOC single point with band energies (9 atoms, 36 k-points, with a search for the band edges over many further k-points): 12 s on 16 vCPUs (Intel Xeon).", "Together these used 6.9 vCPU-minutes."]}}